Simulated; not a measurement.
{"material": "amorphous SiO₂/largely crystalline HfO₂ with an oxide layer of 50% Ba and 50% P", "family": "dipole layers between amorphous silica and largely crystalline hafnia", "design": {"dopant": "P", "codopant": "Ba", "share": 50}, "added_cations_1e14_per_cm2": {"Ba": 3.63, "P": 3.63}, "method": "Learned potentials made this structure. NEP89 quenched the two films, and PET-MAD relaxed them, and then, with every mass set to 25 u, melted the middle of the stack at 5000 K, held it at 3200 K for 4.5 ps, cooled it to 1400 K in 9 ps and then to 100 K, and relaxed it. r²SCAN at 500 eV (PAW, Γ point, dipole correction) then relaxed it for up to 12 steps, towards 0.12 eV/Å. Atoms tagged 0 stayed where the potentials put them, and those tagged 2 moved as one body. The undoped stacks' and crystalline oxides' values were calculated beforehand in the DFT code, with the same PAW files. A threshold shift is the vacuum step of a blank, which is the same stack with a layer of HfO₂, less this stack's. In trials with P alone, no chain of bonds joined the silica to the hafnia in 3 of 16 cells. The shift of such a cell is that of two separate faces with the oxide between them, and not of a bonded gate stack.", "check_against_measurements": "This method missed its check: for six elements, differences between mean shifts were 0.32 V off, where 0.25 was allowed and predicting no change gives 0.44. That supports a large change's direction, and not its size. The other quantities are unchecked. No measured shift was compared for Ba. No measured shift was compared for P.", "limits": "There is no silicon channel, gate metal or fixed charge, and the layer was put at the interface by hand. The potentials have no explicit long-range electrostatics. PET-MAD's energies favour large dipoles more than r²SCAN's do, so it probably exaggerates differences between layers. The slab's free faces can set its gap. The melt's height is fixed by an assumed volume for each oxide, which the added thickness mostly repeats.", "note": "This is one small glass. Its step scatters from glass to glass by 0.6 to 1.2 V, depending on the layer, so only the mean of many is a prediction. A state's shares are as the DFT code divides it among the atoms, and another division would give other shares.", "zero_of_the_shifts": "The blank only adds HfO₂ to HfO₂, which should shift nothing, yet its vacuum step lies 0.26 ± 0.05 V from that of the stack with no layer, for an unknown cause. So the zero of these shifts is unsure by about that much, and those from the blank were mostly more negative than the measured ones.", "threshold_shift_of_all_cells_V": {"mean": -0.84, "standard_error": 0.082, "cells": 128, "mean_from_the_stack_with_no_layer": -0.575}, "r2SCAN": {"vacuum_step_hafnia_less_silica_eV": -0.338, "slab_gap_eV": 4.432, "highest_filled_state_shares": {"O": 0.94, "Si": 0.0, "Hf": 0.05, "P": 0.0, "Ba": 0.02}, "lowest_empty_state_shares": {"O": 0.69, "Si": 0.25, "Hf": 0.01, "P": 0.01, "Ba": 0.04}, "threshold_shift_V": -1.051, "largest_force_left_eV_per_angstrom": 1.159, "dopants": {"Ba": {"effective_coordination_number": 5.69, "oxygen_bond_angstrom": 2.726, "share_of_its_oxygens_on_Si": 0.27, "share_of_its_oxygens_on_Hf": 0.55}, "P": {"effective_coordination_number": 3.86, "oxygen_bond_angstrom": 1.542, "share_of_its_oxygens_on_Si": 0.12, "share_of_its_oxygens_on_Hf": 0.5}}, "Si_O_Si_bridges": 46, "oxygens_on_one_Si": 4, "O_O_bonds": 0}, "structure_from_the_learned_potentials": {"cell_angstrom": [10.5, 10.5, 30.0], "elements": "O O O Si O O Si Si O O O O O O Si O O Si Si O O O Si O O Si Si Si Si O O O Si Si O O O O O O O O O Si O Si O O O O O O Si Si Si O Si O Si O Si O O Si O Si Si O O O O O O O Hf O O O Hf O O O Hf O O O O Hf Hf Hf O Hf Hf Hf O Hf Hf O Hf O Hf Hf O O O Hf Hf O O O O O Hf O O O Hf O O O Hf Hf O Hf O Hf Hf O O O O O O O O O Hf O O O O O O O O O O P O O Ba O O O O O P O O P O P O Ba Ba Ba", "tags": "0010101110110011100001100000111101010111100011001100110001111111000011002121222112111212221121211121112122122111121222122221211111122211222212121111111111111111111111", "positions_angstrom": [[1.993, 1.491, 8.879], [4.124, 2.274, 7.482], [3.39, 7.5, 11.953], [9.264, 4.665, 5.958], [8.787, 8.911, 10.032], [5.684, 2.677, 5.451], [5.074, 9.016, 9.167], [3.814, 3.216, 11.42], [8.013, 0.916, 10.156], [8.797, 4.752, 7.513], [9.328, 0.46, 16.617], [0.267, 5.83, 9.751], [2.145, 7.383, 7.943], [10.11, 0.345, 8.635], [5.941, 6.251, 9.39], [10.347, 9.258, 13.178], [3.631, 3.337, 9.803], [0.971, 0.713, 7.872], [4.201, 2.12, 5.877], [4.209, 0.537, 5.515], [8.827, 8.846, 5.968], [0.759, 1.358, 13.314], [8.701, 10.308, 9.201], [0.707, 1.694, 6.589], [6.186, 9.282, 5.947], [2.077, 8.446, 6.71], [9.853, 7.606, 6.278], [4.667, 9.713, 6.335], [2.58, 8.67, 11.058], [8.024, 8.145, 12.375], [9.106, 7.27, 14.55], [6.58, 4.884, 8.797], [0.854, 7.152, 8.907], [0.766, 2.533, 12.179], [7.365, 2.613, 7.582], [5.594, 7.581, 8.486], [4.688, 10.034, 7.924], [4.484, 6.015, 10.066], [10.24, 6.674, 12.252], [1.298, 8.099, 10.198], [2.075, 9.866, 12.002], [10.065, 7.369, 7.904], [2.804, 2.816, 5.304], [7.881, 3.848, 8.5], [3.69, 9.107, 9.983], [8.605, 2.21, 10.884], [1.689, 9.894, 7.314], [1.978, 3.761, 7.581], [0.134, 4.088, 12.091], [7.027, 6.759, 10.532], [3.549, 8.567, 6.034], [7.71, 10.076, 7.971], [3.591, 5.981, 11.411], [0.495, 5.53, 11.364], [2.926, 2.761, 8.45], [8.186, 3.61, 5.285], [1.425, 3.113, 6.195], [6.227, 9.232, 10.341], [1.185, 10.24, 13.364], [9.548, 3.855, 15.55], [7.499, 8.316, 10.834], [2.377, 2.688, 11.94], [5.068, 2.24, 11.809], [9.507, 7.894, 13.1], [9.304, 6.249, 5.542], [7.235, 2.443, 5.96], [7.643, 9.903, 6.36], [7.726, 0.898, 5.669], [8.578, 3.477, 9.873], [2.095, 5.461, 11.333], [0.268, 4.088, 5.625], [0.856, 7.983, 5.726], [8.262, 4.804, 24.662], [6.875, 4.825, 20.927], [1.718, 3.052, 24.286], [1.563, 4.529, 20.321], [8.259, 1.305, 24.658], [0.246, 10.053, 22.901], [9.632, 8.302, 23.188], [4.21, 1.255, 20.995], [1.977, 9.964, 14.688], [0.244, 3.054, 22.899], [5.324, 8.1, 19.34], [1.345, 6.635, 18.999], [9.447, 4.92, 20.956], [2.969, 10.06, 22.703], [4.159, 8.26, 21.029], [1.718, 10.053, 24.289], [1.718, 6.551, 24.282], [6.969, 6.552, 24.29], [5.217, 1.534, 17.055], [5.364, 4.731, 19.482], [4.384, 8.304, 23.185], [2.762, 10.026, 20.504], [3.012, 8.304, 24.655], [8.137, 10.05, 20.585], [7.99, 6.55, 20.539], [6.807, 0.252, 19.379], [6.965, 3.052, 24.287], [8.966, 1.368, 21.03], [8.16, 3.224, 20.514], [0.079, 4.919, 18.956], [0.569, 1.303, 24.715], [9.408, 8.297, 21.02], [3.012, 4.802, 24.653], [9.632, 1.303, 23.187], [2.728, 2.864, 20.634], [5.821, 8.306, 24.715], [5.494, 3.051, 22.897], [5.03, 5.985, 15.082], [6.56, 6.421, 19.104], [10.358, 8.598, 17.068], [5.168, 1.317, 18.957], [2.971, 6.554, 22.699], [6.887, 8.354, 20.634], [5.497, 6.554, 22.9], [4.38, 1.302, 23.187], [0.571, 4.805, 24.712], [0.918, 3.711, 17.402], [8.22, 10.053, 22.704], [6.967, 10.053, 24.287], [9.63, 4.803, 23.188], [8.262, 8.303, 24.66], [8.944, 7.026, 16.554], [0.571, 8.3, 24.713], [2.662, 6.438, 20.606], [0.31, 8.28, 19.45], [4.241, 9.874, 18.954], [5.268, 4.926, 17.321], [1.67, 1.247, 20.538], [6.488, 2.927, 19.34], [8.219, 6.553, 22.704], [0.247, 6.552, 22.893], [5.82, 4.802, 24.712], [1.627, 9.619, 18.862], [3.896, 3.094, 19.012], [4.383, 4.802, 23.183], [5.818, 1.302, 24.713], [2.965, 3.048, 22.7], [3.011, 1.304, 24.663], [4.072, 4.771, 21.094], [8.216, 3.056, 22.703], [1.626, 8.25, 20.988], [5.498, 10.054, 22.894], [10.154, 1.871, 11.169], [6.063, 3.033, 14.008], [7.972, 8.806, 17.034], [6.277, 2.036, 12.865], [0.055, 5.796, 16.706], [4.28, 4.659, 12.144], [7.031, 5.428, 13.474], [6.498, 0.621, 13.159], [9.074, 3.587, 18.791], [7.19, 6.091, 16.28], [5.21, 7.536, 17.099], [9.337, 9.813, 18.897], [5.613, 6.19, 16.473], [9.254, 6.662, 18.825], [1.5, 4.393, 15.051], [9.22, 9.675, 17.334], [4.05, 6.489, 19.21], [0.389, 4.353, 16.06], [7.579, 2.683, 12.091], [7.715, 2.427, 16.691], [2.742, 8.871, 16.669], [3.696, 3.23, 15.91]]}, "structure_after_r2SCAN": {"cell_angstrom": [10.5, 10.5, 30.0], "elements": "O O O Si O O Si Si O O O O O O Si O O Si Si O O O Si O O Si Si Si Si O O O Si Si O O O O O O O O O Si O Si O O O O O O Si Si Si O Si O Si O Si O O Si O Si Si O O O O O O O Hf O O O Hf O O O Hf O O O O Hf Hf Hf O Hf Hf Hf O Hf Hf O Hf O Hf Hf O O O Hf Hf O O O O O Hf O O O Hf O O O Hf Hf O Hf O Hf Hf O O O O O O O O O Hf O O O O O O O O O O P O O Ba O O O O O P O O P O P O Ba Ba Ba", "tags": "0010101110110011100001100000111101010111100011001100110001111111000011002121222112111212221121211121112122122111121222122221211111122211222212121111111111111111111111", "positions_angstrom": [[1.993, 1.491, 8.879], [4.124, 2.274, 7.482], [3.32, 7.407, 11.982], [9.264, 4.665, 5.958], [8.831, 8.885, 9.959], [5.684, 2.677, 5.451], [5.082, 9.001, 9.167], [3.714, 3.12, 11.406], [8.017, 0.888, 10.132], [8.797, 4.752, 7.513], [9.157, -0.36, 16.04], [0.301, 5.78, 9.645], [2.145, 7.383, 7.943], [10.11, 0.345, 8.635], [5.987, 6.265, 9.395], [10.487, 9.028, 13.422], [3.595, 3.338, 9.796], [0.971, 0.713, 7.872], [4.201, 2.12, 5.877], [4.209, 0.537, 5.515], [8.827, 8.846, 5.968], [0.731, 1.232, 13.366], [8.713, 10.297, 9.185], [0.707, 1.694, 6.589], [6.186, 9.282, 5.947], [2.077, 8.446, 6.71], [9.853, 7.606, 6.278], [4.667, 9.713, 6.335], [2.579, 8.607, 11.071], [8.116, 8.248, 12.315], [8.981, 6.814, 14.234], [6.596, 4.879, 8.814], [0.854, 7.152, 8.907], [0.693, 2.558, 12.38], [7.365, 2.613, 7.582], [5.593, 7.568, 8.473], [4.688, 10.034, 7.924], [4.582, 6.029, 10.153], [10.331, 6.715, 12.058], [1.301, 8.089, 10.178], [2.06, 9.787, 12.02], [10.065, 7.369, 7.904], [2.804, 2.816, 5.304], [7.881, 3.848, 8.5], [3.715, 9.041, 10.011], [8.573, 2.183, 10.88], [1.689, 9.894, 7.314], [1.978, 3.761, 7.581], [0.07, 4.108, 11.996], [7.113, 6.779, 10.489], [3.549, 8.567, 6.034], [7.71, 10.076, 7.971], [3.59, 5.898, 11.417], [0.51, 5.483, 11.256], [2.926, 2.761, 8.45], [8.186, 3.61, 5.285], [1.425, 3.113, 6.195], [6.26, 9.227, 10.307], [1.228, 10.163, 13.415], [9.261, 3.044, 14.856], [7.551, 8.341, 10.806], [2.282, 2.624, 11.94], [4.922, 2.048, 11.707], [9.534, 7.768, 13.04], [9.304, 6.249, 5.542], [7.235, 2.443, 5.96], [7.643, 9.903, 6.36], [7.726, 0.898, 5.669], [8.625, 3.437, 9.839], [2.113, 5.371, 11.208], [0.268, 4.088, 5.625], [0.856, 7.983, 5.726], [8.077, 3.915, 24.035], [6.694, 3.923, 20.279], [1.533, 2.162, 23.659], [1.394, 3.614, 19.647], [8.075, 0.416, 24.031], [0.062, 9.164, 22.274], [9.448, 7.413, 22.56], [4.049, 0.385, 20.365], [2.206, 10.092, 14.665], [0.06, 2.165, 22.272], [5.174, 7.237, 18.766], [1.162, 5.747, 18.381], [9.274, 4.029, 20.3], [2.784, 9.17, 22.076], [3.983, 7.376, 20.422], [1.534, 9.163, 23.661], [1.534, 5.662, 23.655], [6.784, 5.663, 23.663], [5.005, 0.536, 16.456], [5.182, 3.861, 18.819], [4.2, 7.415, 22.558], [2.618, 9.144, 19.898], [2.828, 7.415, 24.027], [8.001, 9.177, 19.986], [7.811, 5.66, 19.946], [6.669, -0.584, 18.818], [6.781, 2.163, 23.66], [8.803, 0.502, 20.422], [7.986, 2.336, 19.856], [-0.088, 4.026, 18.324], [0.385, 0.414, 24.087], [9.245, 7.404, 20.396], [2.828, 3.913, 24.026], [9.448, 0.413, 22.56], [2.568, 1.975, 20.009], [5.637, 7.417, 24.088], [5.31, 2.162, 22.27], [4.859, 5.598, 14.486], [6.402, 5.536, 18.486], [10.206, 7.795, 16.544], [5.017, 0.432, 18.363], [2.786, 5.665, 22.072], [6.745, 7.476, 20.02], [5.312, 5.665, 22.273], [4.195, 0.413, 22.56], [0.387, 3.916, 24.085], [0.7, 2.85, 16.669], [8.036, 9.164, 22.076], [6.783, 9.164, 23.66], [9.446, 3.914, 22.56], [8.078, 7.413, 24.033], [8.727, 6.243, 16.17], [0.387, 7.411, 24.086], [2.489, 5.545, 19.979], [0.178, 7.42, 18.851], [4.105, 8.994, 18.366], [4.98, 4.188, 16.616], [1.514, 0.362, 19.918], [6.322, 2.074, 18.639], [8.034, 5.664, 22.077], [0.062, 5.663, 22.266], [5.636, 3.913, 24.084], [1.533, 8.72, 18.252], [3.715, 2.2, 18.346], [4.199, 3.913, 22.556], [5.634, 0.413, 24.086], [2.781, 2.159, 22.072], [2.827, 0.415, 24.035], [3.898, 3.865, 20.447], [8.032, 2.167, 22.076], [1.46, 7.366, 20.382], [5.314, 9.164, 22.267], [10.059, 1.854, 11.373], [5.91, 2.77, 13.893], [7.807, 8.034, 16.658], [6.16, 1.858, 12.714], [-0.179, 4.933, 16.058], [4.244, 4.536, 12.097], [6.975, 5.152, 13.06], [6.52, 0.46, 12.961], [8.909, 2.703, 18.136], [6.983, 5.364, 15.725], [5.063, 6.808, 16.63], [9.296, 9.076, 18.367], [5.392, 5.49, 15.892], [9.089, 5.797, 18.224], [1.163, 3.505, 14.287], [9.092, 8.894, 16.825], [3.881, 5.616, 18.609], [0.099, 3.517, 15.375], [7.398, 2.642, 11.948], [7.428, 1.572, 15.997], [2.71, 8.128, 16.104], [3.196, 1.989, 15.488]]}, "run_times": ["melt and quench of 2 cells with the learned potential PET-MAD, 64 runs (166 atoms): 2,567 to 7,205 s each on 4 vCPUs (AMD EPYC, Intel Xeon).", "r²SCAN relaxation, 128 runs (166 atoms): 124 to 1,775 s each on 16 vCPUs (AMD EPYC, Intel Xeon).", "HSE06 single point, 4 runs (166 atoms): 391 to 830 s each on 16 vCPUs (AMD EPYC)."]}